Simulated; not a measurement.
{"step": "C2H2* → 2 CH*", "covered_by": "Zn*, 16 in the cell, or 15.5 a nm²", "face": "Ir(111)", "about": "Part of a network of reactions for the thermal atomic layer deposition of Ir on itself. The slab was cut from the crystal at rev-vdW-DF2's lattice (a = 3.859 Å), and is 11.1 Å thick, with its lowest 67% of atoms held. In rev-vdW-DF2's tests of this slab with Cl, CO and an adatom, a finer k-mesh than the energies' moved an energy of adsorption by up to 0.02 eV (1.0%), a wider cell (where the site was the same) by 0.05 eV (2.3%), and more held layers by 0.06 eV (2.9%), where the percentages are of those energies' mean size.", "method": "Plane-wave PAW DFT in our DFT code. rev-vdW-DF2 made the structures and vibrations, from starts that learned potentials proposed, and r²SCAN+rVV10, optB88-vdW and RPBE are single points on those structures. optB88-vdW is close kin to rev-vdW-DF2, so their agreement shows little. RPBE has no dispersion, so it binds large fragments too weakly, to the slab and to each other. A star marks what is adsorbed. Energies are electronic, with no zero-point energy unless they say so. PET-MAD ran with D3 dispersion. The slab is Ir96, with its lowest 64 atoms held, in a cell of 1.03 nm² by 30 Å, with a dipole correction. Its k-mesh is 2×2 shifted for structures and 3×3 shifted for energies, which are extrapolated from a Gaussian smearing of 0.2 eV. Each energy had a search for lower electronic states. rev-vdW-DF2's also tested for a magnet, and the other methods have spin only where it found one. In a bond or a structure the slab's atoms are marked (s) and the layer's (l), and z is from the slab's highest atom under the layer alone. Atoms count as bonded within 1.22 times the sum of their covalent radii plus 0.1 Å, and hollows of different stacking aren't told apart. Wavenumbers are with the slab held still, so by the reduced mass the stretch of a bond to one of its atoms is too low, by up to about half where that atom is much the lighter. The layer is held still too, so the stretch of a heavy atom's bond to one of its light atoms can be several times too low. The layer serves as the surface. Its atoms stay near their places in the lowest arrangement found in which all touch the slab, and none of the slab's moves by over about 1.8 Å. Each energy is taken against that layer alone. Whatever the equation names is added to the whole layer. Whether such a layer would form, or last at a process's temperature, isn't tested here. Each reactant and product is at its lowest found, in a cell of its own with the whole layer.", "the_layer_alone_in_rev-vdW-DF2": {"copies_by_their_bonds": {"Zn to 3 Ir": 16}, "contacts_of_bonding_length_between_copies": {"Zn–Zn": 48}}, "search": "The learned potential PET-MAD began 18 scans and 40 guesses with the bonds half made, and refined the lowest. DFT tried 2 of its lowest paths, and a lower one may exist. Moves between sites are taken to be faster than the step.", "known_errors": ["Against 15 barriers of small molecules on Ru, Rh, Ir and NiAl, derived from measurements (three are those of functionals that match molecular beams, one of them RPBE), the mean absolute error was 0.41 eV (46% of the mean size) in rev-vdW-DF2, 0.50 (55%) in r²SCAN+rVV10, 0.35 (39%) in optB88-vdW and 0.16 (18%) in RPBE. On average rev-vdW-DF2 put the 7 from the gas 0.56 eV (77%) too low, the 5 splittings on the surface 0.29 eV (31%) too low and the 3 recombinations 0.28 eV (22%) too high. In rev-vdW-DF2, 29 differences between them of over 0.2 eV (0.87 on average) were 58% off, and 86% had the right sign. So rev-vdW-DF2 missed our pass mark (0.2 eV and 25%, with differences under 50% off and 85% right in sign). RPBE met it. Trends between faces are barely tested. No measured case had a halogen, a precursor or a large ligand, or was on Mo or a silicide.", "That check is of clean faces. Among spectators only two values were checked, water's binding among O on Ru and CO's barrier to burning among O on Rh (with 0.44 of a layer, against the measured 0.5), and the mean absolute error was 0.18 eV (20% of the mean size) in rev-vdW-DF2, 0.33 (37%) in r²SCAN+rVV10, 0.18 (21%) in optB88-vdW and 0.27 (30%) in RPBE. These are too few for a pass.", "A lower arrangement may exist. A fragment that is no step's reactant has seldom had such a start.", "Of 161 random states and tops on covered faces, a search twice as long from another seed found one lower by over 0.1 eV for 29 (18%), by 1.12 eV at most, and only a higher one for 25. It found one for 1 of the 2 that had none.", "In 14 random cases with no spin in the narrower cells, VASP's r²SCAN+rVV10 gave the saddles' heights over their two ends within 0.008 eV of this program's on average (1.0% of their mean size), and 0.04 eV at worst."], "outcome": "The top is a saddle that was converged on DFT's forces, with a negative curvature along its mode. DFT relaxations from its two sides gave the structures before and after it. Those could stop at 0.05 eV/Å, so either may be a shelf and no true minimum.", "top_above_the_reactants_eV": {"covered": {"rev-vdW-DF2": 2.21, "r²SCAN+rVV10": 2.25, "optB88-vdW": 2.19, "RPBE": 2.3, "range": "0.11 eV, 5% of their mean size (0.06 eV without RPBE)"}, "clean": {"rev-vdW-DF2": 0.63, "r²SCAN+rVV10": 0.61, "optB88-vdW": 0.67, "RPBE": 0.66}}, "top_above_the_free_molecule_eV": {"covered": {"rev-vdW-DF2": 1.44, "r²SCAN+rVV10": 1.16, "optB88-vdW": 1.47, "RPBE": 2.23, "range": "1.07 eV, 68% of their mean size (0.31 eV without RPBE)", "signs": "agree"}, "clean": {"rev-vdW-DF2": -2.43, "r²SCAN+rVV10": -2.77, "optB88-vdW": -2.22, "RPBE": -1.65}}, "top_above_the_products_eV": {"covered": {"rev-vdW-DF2": 0.35, "r²SCAN+rVV10": 0.33, "optB88-vdW": 0.39, "RPBE": 0.42, "range": "0.09 eV, 24% of their mean size (0.06 eV without RPBE)"}, "clean": {"rev-vdW-DF2": 1.26, "r²SCAN+rVV10": 1.31, "optB88-vdW": 1.23, "RPBE": 1.23}}, "reaction_energy_eV": {"covered": {"rev-vdW-DF2": 1.85, "r²SCAN+rVV10": 1.92, "optB88-vdW": 1.8, "RPBE": 1.88, "range": "0.12 eV, 6% of their mean size (0.12 eV without RPBE)", "signs": "agree"}, "clean": {"rev-vdW-DF2": -0.63, "r²SCAN+rVV10": -0.71, "optB88-vdW": -0.56, "RPBE": -0.58}}, "rise_of_the_top_from_the_clean_face_eV": {"rev-vdW-DF2": 3.87, "r²SCAN+rVV10": 3.93, "optB88-vdW": 3.69, "RPBE": 3.88, "range": "0.24 eV, 6% of their mean size (0.24 eV without RPBE)", "signs": "agree"}, "rates": {"about": "By transition-state theory, at kT/h over the highest in free energy of the top and the two sides, with no tunnelling, diffusion or count of equivalent paths. Where two fragments meet, a constant is per site, and is to be multiplied by both coverages. The adsorbate's atoms vibrate harmonically on a rigid slab, with imaginary modes and those under 50 cm⁻¹ raised to that, which understates the entropy of what is loosely bound. They leave out the layer's own vibrations and the entropy of its arrangements.", "°C": [200, 300, 400], "forward": {"rev-vdW-DF2_zero_point_change_to_the_top_eV": -0.09, "rev-vdW-DF2_prefactor_over_the_top_at_300_°C_per_s": "4.2e+12", "log10_rate_constant_per_s": {"rev-vdW-DF2": [-9.9, -5.9, -3.1], "r²SCAN+rVV10": [-10.4, -6.4, -3.5], "optB88-vdW": [-9.8, -5.8, -3.0], "RPBE": [-10.9, -6.7, -3.8], "range": [1.1, 0.9, 0.8], "range_without_RPBE": [0.6, 0.6, 0.5]}}, "backward": {"rev-vdW-DF2_zero_point_change_to_the_top_eV": -0.01, "rev-vdW-DF2_prefactor_over_the_top_at_300_°C_per_s": "7.6e+12", "log10_rate_constant_per_s": {"rev-vdW-DF2": [9.2, 9.9, 10.3], "r²SCAN+rVV10": [9.5, 10.1, 10.5], "optB88-vdW": [8.8, 9.5, 10.1], "RPBE": [8.5, 9.3, 9.9], "range": [1.0, 0.8, 0.6], "range_without_RPBE": [0.7, 0.6, 0.4]}}, "from_the_gas": {"about": "Of an ideal gas that is trapped at every collision, and then either leaves or takes this step, on 15 sites a nm².", "collisions_per_site_and_s_at_10_Pa": [16000.0, 14000.0, 13000.0], "log10_chance_per_collision": {"rev-vdW-DF2": [-19.0, -16.3, -14.4], "r²SCAN+rVV10": [-16.0, -13.9, -12.3], "optB88-vdW": [-19.3, -16.6, -14.6], "RPBE": [-27.4, -23.2, -20.3], "range": [11.4, 9.3, 8.0], "range_without_RPBE": [3.3, 2.7, 2.3]}}}, "in_rev-vdW-DF2": {"apart": {"C2H2*": "C to 2 Zn (×2)", "CH*": "C to 3 Zn"}, "along_the_path": {"before": {"eV_against_the_top_on_the_structures_mesh": -2.13, "parting_C1–C3_Å": 1.37, "bonded": "C to 2 Zn (×2)"}, "top": {"eV_against_the_top_on_the_structures_mesh": 0.0, "parting_C1–C3_Å": 2.53, "bonded": "C to 3 Zn (×2)"}, "after": {"eV_against_the_top_on_the_structures_mesh": -0.05, "parting_C1–C3_Å": 3.05, "bonded": "C to 3 Zn (×2)"}}, "at_the_top": {"bonds_to_the_slab_Å": {"C1–Zn(l)": [1.97, 2.04, 2.06], "C3–Zn(l)": [1.97, 2.03, 2.06]}, "own_bonds_Å": {"C1–H2": 1.09, "C3–H4": 1.09}, "bader_charge_e": -1.36, "bader_charges_e": {"C1": -0.74, "H2": 0.06, "C3": -0.74, "H4": 0.06}, "work_function_eV": {"the_layer_alone": 4.69, "with_it": 4.6}, "wavenumbers_cm-1": "91 293 430 434 474 491 662 682 739 755 3050 3053", "structure_Å": "C1 0.00 0.00 3.39; H2 -0.03 -0.06 4.48; C3 -2.53 0.00 3.39; H4 -2.50 -0.05 4.49; Zn(l) 1.44 -0.95 2.27; Zn(l) -1.27 -1.09 2.23; Zn(l) 0.12 1.60 2.24; Zn(l) -2.66 1.59 2.24; Zn(l) -3.98 -0.96 2.27"}}, "notes": ["On the clean face, the C–C distance is already 2.19 Å in the minimum before the saddle, which is past what counts as a bond."], "doubts": ["Some of these results are doubtful; see the notes after them."], "notes_on_the_results": {"doubts": ["On a rigid slab the saddle has no imaginary mode, so its lowest one is left out of the rates."]}, "run_times": ["a search for a fragment's layers with the learned potential PET-MAD (118 atoms): 1,803 s on 16 vCPUs (AMD EPYC).", "anneals by molecular dynamics, and relaxations with a learned potential, and not DFT (112 atoms): 116 s on one shared H100.", "relaxations with a learned potential, and not DFT (112 atoms): 1 s on one shared H100.", "rev-vdW-DF2 relaxation of a slab in our DFT code, 2 runs (112 atoms): 71 to 82 s each on 16 vCPUs (AMD EPYC).", "rev-vdW-DF2 single point on a slab in our DFT code, with a search for lower electronic states, 4 runs (112 to 116 atoms): 49 to 1,244 s each on 16 vCPUs (AMD EPYC, Intel Xeon).", "a search for a fragment's poses with the learned potential PET-MAD (116 atoms): 233 s on 16 vCPUs (AMD EPYC).", "a search for a step's saddles with the learned potential PET-MAD (116 atoms): 595 s on 16 vCPUs (AMD EPYC).", "rev-vdW-DF2 search for a saddle and its ends in our DFT code, with the learned potential PET-MAD choosing the steps (116 atoms): 1,023 s on 16 vCPUs (Intel Xeon).", "r²SCAN+rVV10 single point on a slab in our DFT code, with a search for lower electronic states, 2 runs (112 to 116 atoms): 345 to 831 s each on 16 vCPUs (AMD EPYC, Intel Xeon).", "optB88-vdW single point on a slab in our DFT code, with a search for lower electronic states, 2 runs (112 to 116 atoms): 92 to 199 s each on 16 vCPUs (AMD EPYC, Intel Xeon).", "RPBE single point on a slab in our DFT code, with a search for lower electronic states, 2 runs (112 to 116 atoms): 73 to 77 s each on 16 vCPUs (AMD EPYC).", "rev-vdW-DF2 force constants of an adsorbate by finite differences in our DFT code (116 atoms): 1,250 s on 16 vCPUs (Intel Xeon)."]}